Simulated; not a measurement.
{"formula": "SiO2", "space_group": "C2/m", "property": "spin–orbit splittings at the band edges", "method": {"name": "r²SCAN with spin–orbit coupling", "program": "dft", "known_error": "In our tests on 11 semiconductors with no atom heavier than tellurium, r²SCAN's split-off energies were typically 5% under the measured ones (in Carrier and Wei, arXiv:cond-mat/0403409), while its gaps are usually too narrow, and its spin splittings have had only one test against measurement (Sakano et al., arXiv:1205.3005)."}, "notes": ["The bands, and so the gap, were made self-consistent with spin–orbit coupling, with no atom moved.", "The crystal has an inversion, which with time reversal keeps every level twofold, so no band's spins are split.", "Coordinates of k are in the reciprocal axes of the conventional cell.", "The remaining notes are on the crystal's structure and ground state.", "A real form can lie above another if it is made at high pressure or temperature. DFT can also misrank two forms, as r²SCAN puts rutile above anatase, and hcp Co above bcc.", "The gap in r²SCAN is typically 20 to 30% too narrow, by our tests."], "caution": "The crystal's structure or ground state is in some doubt; see the notes after the results.", "values": {"r²SCAN_gap_without_the_coupling_eV": 6.32, "r²SCAN_gap_with_the_coupling_eV": 6.32, "valence_top_at": "zone-boundary point k = (0, 1, 0)", "conduction_bottom_at": "Γ", "valence_spin_splitting_meV": 0, "valence_spin_splitting_coefficient_α_eV_Å": 0, "conduction_spin_splitting_meV": 0, "conduction_spin_splitting_coefficient_α_eV_Å": 0}, "measured": ["Measured on SiO2 (phase not stated): band gap 9.0 eV (indirect).", "Measured on SiO2 (amorphous, fused silica): band gap 9.0 eV (298 K)."], "structure": {"cell": {"a": 10.447, "b": 15.105, "c": 8.938, "beta": 105.59}, "sites": [["Si", "8j", 0.0976, 0.1023, 0.3108], ["Si", "8j", 0.148, 0.2557, 0.1051], ["Si", "8j", 0.1958, 0.1025, 0.6702], ["O", "4e", 0.25, 0.25, 0], ["O", "4g", 0, 0.2745, 0], ["O", "4i", 0.1197, 0, 0.2728], ["O", "4i", 0.2373, 0, 0.7037], ["O", "8j", 0.0591, 0.122, 0.7166], ["O", "8j", 0.1541, 0.163, 0.1961], ["O", "8j", 0.1761, 0.1241, 0.4886], ["O", "8j", 0.1886, 0.3358, 0.228]], "relaxed_in": "r²SCAN", "starting_structure": "a measured one from the Crystallography Open Database"}, "ground_state": {"method": "r²SCAN", "program": "dft", "energy_above_hull_meV_per_atom": 21, "magnetic_order": "none"}, "notes_on_the_results": {"notes": ["Without the coupling, neither edge is a threefold level that lies clear of the other bands, so no split-off energy is given.", "The remaining notes are on the crystal's structure and ground state.", "The crystal lies 21 meV per atom above another structure of this formula, a measured one (COD 9005017) in space group P3_221."]}, "run_times": {"this_property": ["r²SCAN+SOC single point with band energies (36 atoms, 18 k-points, with a search for the band edges over many further k-points): 30 s on 16 vCPUs (AMD EPYC)."]}}